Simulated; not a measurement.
{"formula": "SrO", "space_group": "Fm-3m", "property": "the optical frequencies, with the atoms that move in each", "method": {"name": "lattice dynamics at Γ, starting from the crystal as relaxed in optB86b-vdW", "program": "VASP 6.6.1", "run_in": "optB86b-vdW", "as_run": ["VASP calculated the vibrations at Γ from displacements in optB86b-vdW, for the relaxed crystal."], "in_general": "The harmonic frequencies at the zone centre of the primitive cell are calculated in the ground state's own method and magnetic order, for a metal or an insulator. They leave out the longitudinal shift, anharmonicity and the rest of the zone, so they can't show that a crystal is stable. Against 15 or more crystals' measurements, r²SCAN's and HSE06's highest frequency was typically 2 or 3% off, more if soft. Our DFT code gives the force constants, or VASP the forces on displaced atoms, from which our own scripts take them. The scripts impose the crystal's symmetry and the acoustic sum rule, and find the modes."}, "notes": ["VASP calculated the vibrations at Γ from displacements in optB86b-vdW, for the relaxed crystal."], "values": {"lowest_optical_vibration_at_Γ_in_cm⁻¹": 211, "highest_vibration_at_Γ_without_the_longitudinal_shift_in_cm⁻¹": 211}, "structure": {"cell": {"a": 5.154}, "sites": [["Sr", "4a", 0, 0, 0], ["O", "4b", 0.5, 0.5, 0.5]], "relaxed_in": "optB86b-vdW", "starting_structure": "a measured one from the Crystallography Open Database"}, "notes_on_the_results": {"notes": ["Optical vibrations at Γ in cm⁻¹: 211 (×3). Its kinetic energy is 85% O and 15% Sr. In a polar crystal these are the transverse frequencies.", "Each element's frequency in cm⁻¹, if one of its atoms moved in every primitive cell, all in step, with the other atoms held, as a root mean square over sites and directions: Sr 83 and O 194. That leaves out the forces between an atom and its own copies, the nearest 3.6 Å away, so an atom that moved alone could be far faster. The root mean square of all the frequencies at Γ, with the three acoustic ones as zero, is 149 cm⁻¹."]}, "run_times": {"this_calculation": ["VASP, optB86b-vdW forces in one displaced cell for Γ phonons, 2 runs (2 atoms, 7×7×7 k-mesh): 25 to 37 s each on 16 vCPUs."]}}